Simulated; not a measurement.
{"molecule": "TaI4", "what": "The cross section and rate for the ionisation of tantalum tetraiodide by electrons, with its polarisability, in the gas", "formula": "I4Ta", "about": "Each species is calculated as one molecule in vacuum, in its lowest form found. Molecules are chosen to fill series, and some have never been made.", "series": ["The ions of MI4, in the gas", "The ions of TaX4, in the gas", "The ions of TaCl₄₋ₙIₙ, in the gas", "The ions of TaIₙ, in the gas"], "method": {"structure": "The lowest form found of the neutral, a doublet, from starts that the learned potential OrbMol-v2 proposed. It was relaxed in ωB97X-D3(BJ), in PySCF.", "cross_section": "The binary-encounter-Bethe (BEB) model of Kim and Rudd (Phys. Rev. A 50, 3954), a formula with no fitted constant, on the binding and kinetic energies of Hartree–Fock orbitals from PySCF 2.15.1. Those are in def2-TZVP. The level with the largest share (84%) of the orbital that ωB97X-D3(BJ)'s ion lacks is moved to ωB97M-V's vertical ionisation energy, as is any that lies above that, and the others keep Hartree–Fock's energies, which are often too deep. The rates depend strongly on those levels, so they're rougher than the peak. It's the total over all the ions that a collision gives, but leaves out excitation followed by autoionisation. Orbitals of like energies are listed together. Atoms beyond Ne have that basis uncontracted, and SBKJC core potentials, after Huo and Kim (Chem. Phys. Lett. 319, 576). Ionisation from those cores is left out.", "on_G₀W₀'s_levels": "The same sum, on ωB97X-D3(BJ)'s orbitals in that basis, with their binding energies from PySCF's G₀W₀ (density-fitted, by analytic continuation), and with no level moved. Each estimates a band of the photoelectron spectrum, without spin–orbit coupling, though beyond about 20 eV a real band often breaks up into satellites. Levels that DFT puts deeper than 40 eV only keep DFT's energies, and are marked so. A level's make-up is Löwdin's, in the free atoms' orbitals. Each spin has levels of its own, which only roughly stand for the ion's multiplets.", "dipole_and_polarisability": "ωB97M-V without its VV10 term, in PySCF, with all electrons in x2c-TZVPPall and diffuse functions. The polarisability is the electronic part alone, from the dipole in small static fields."}, "checks_against_measurements": ["On 1 measured peak cross section of a transition metal's compound, BEB on Hartree–Fock's levels is off by 0.30 Å² (2.0%), but that is too few to judge. BEB on G₀W₀'s levels is off by 9.7%.", "The rates, and the cross sections away from the peak, aren't checked.", "On 23 measured first photoelectron bands of transition metals' compounds (mostly closed shells), G₀W₀ is off by a mean of 0.25 eV (2.6%) and at most 0.7 eV, which passes the limit of 5% that was set beforehand. Their deeper levels aren't checked.", "On 16 measured polarisabilities (of hydrides, halides, three metallocenes and OsO4), ωB97M-V is off by a mean of 0.31 Å³ (3.6%), which passes the limit of 6% that was set beforehand, as do its trends. It had no case like this one, so this counts as unchecked."], "doubts": ["Some of these results are doubtful; see the notes after them."], "vertical_ionisation_energy_eV": {"ωB97M-V": 6.94, "PBE0-D3(BJ)": 6.67, "r²SCAN-D4": 6.53, "B2GP-PLYP-D3(BJ)": 6.35, "CCSD(T)": 6.53}, "Hartree–Fock_orbitals_[binding_eV,kinetic_eV,electrons]": [[8.6, 29.8, 1, "moved to the ionisation energy"], [10.2, 13.9, 4], [10.3, 13.9, 2], [11.4, 12.6, 7], [11.9, 13.4, 2], [12.2, 18.6, 5], [12.6, 19.8, 1], [13.3, 25.2, 1], [13.6, 14.6, 2], [24.6, 11.5, 6], [25.1, 10.1, 2], [50.2, 46.9, 1], [51.8, 46.6, 4], [53.0, 46.0, 1], [90.6, 35.9, 2]], "BEB_cross_section_Å²": {"8 eV": 0.176, "10 eV": 0.503, "12 eV": 2.11, "15 eV": 6.95, "20 eV": 13.5, "30 eV": 20.4, "50 eV": 24.2, "70 eV": 23.9, "100 eV": 21.9, "200 eV": 16.0, "500 eV": 8.85, "1000 eV": 5.23}, "its_peak": {"eV": 56, "Å²": 24.3}, "BEB_rate_coefficient_for_Maxwellian_electrons_m³_per_s": {"kT = 2 eV": {"value": 1.3e-15, "with_the_methods'_highest_and_lowest_ionisation_energies": [1.3e-15, 1.6e-15]}, "kT = 3 eV": {"value": 9e-15, "with_the_methods'_highest_and_lowest_ionisation_energies": [9e-15, 9.8e-15]}, "kT = 5 eV": {"value": 5e-14, "with_the_methods'_highest_and_lowest_ionisation_energies": [5e-14, 5.2e-14]}, "kT = 10 eV": {"value": 2.2e-13, "with_the_methods'_highest_and_lowest_ionisation_energies": [2.2e-13, 2.2e-13]}}, "on_G₀W₀'s_levels": {"G₀W₀_levels_[binding_eV,kinetic_eV,electrons,make-up]": [[6.8, 33.7, 1, "51% Ta 5d, 47% I 5p"], [9.7, 14.1, 6, "100% I 5p"], [10.7, 12.9, 7, "92% I 5p"], [11.2, 14.4, 2, "74% I 5p, 26% Ta 5d"], [11.3, 19.4, 6, "71% I 5p, 25% Ta 5d"], [11.5, 20.2, 1, "69% I 5p, 27% Ta 5d"], [12.6, 14.6, 2, "74% I 5p"], [21.0, 11.6, 6, "93% I 5s"], [21.4, 10.2, 2, "82% I 5s"], [46.3, 46.5, 3, "99% Ta 5p", "DFT's"], [47.0, 46.3, 3, "99% Ta 5p", "DFT's"], [81.1, 36.5, 2, "98% Ta 5s", "DFT's"]], "BEB_cross_section_Å²": {"8 eV": 0.187, "10 eV": 0.688, "12 eV": 3.42, "15 eV": 9.17, "20 eV": 16.2, "30 eV": 23.8, "50 eV": 27.5, "70 eV": 26.9, "100 eV": 24.5, "200 eV": 17.7, "500 eV": 9.72, "1000 eV": 5.73}, "its_peak": {"eV": 54, "Å²": 27.6}, "BEB_rate_coefficient_for_Maxwellian_electrons_m³_per_s": {"kT = 2 eV": 1.8e-15, "kT = 3 eV": 1.2e-14, "kT = 5 eV": 6.2e-14, "kT = 10 eV": 2.6e-13}, "agreement": "Its first level, at 6.83 eV, is 2% below ωB97M-V's vertical ionisation energy without its spin–orbit shift. Its peak is 14% above that on Hartree–Fock's levels, and its rate at kT = 3 eV is 31% above theirs."}, "in_ωB97M-V": {"dipole_moment_D": 0.0, "mean_polarisability_Å³": 28.5}, "atoms_in_ωB97X-D3(BJ)_Å": "Ta 0.000 0.000 0.000; I -0.096 2.063 -1.562; I -1.355 0.279 2.189; I 2.479 -0.350 0.659; I -1.028 -1.998 -1.286", "notes_on_the_results": {"doubts": ["ωB97M-V is 0.41 eV from CCSD(T) for the vertical ionisation energy, so the main value is unsure."]}, "run_times": ["ωB97X-D3(BJ) relaxations of a neutral species, with its vibrations, and its single points in four functionals and with spin–orbit coupling, and its ions at that structure, its Hartree–Fock orbitals and its dipole in small fields, in PySCF (5 atoms): 1,464 s on 16 vCPUs (AMD EPYC).", "ωB97X-D3(BJ) single points of a neutral and its cation, with the neutral's Hartree–Fock orbitals and G0W0 levels, in PySCF (5 atoms): 261 s on 16 vCPUs (Intel Xeon)."]}